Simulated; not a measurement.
{"material": "amorphous Hf₆₅Ta₂₃La₁₂ oxide", "family": "amorphous high-κ oxides", "design": {"base": "Hf", "second": "La", "second_percent": 12, "third": "Ta", "third_percent": 23, "fourth": null, "fourth_percent": 0, "nitrogen": 0}, "nominal_atomic_percent": {"Hf": 21.28, "La": 3.93, "O": 67.27, "Ta": 7.53}, "method": "One cell of this glass, which learned potentials quenched from the melt and DFT then relaxed. One cell's values scatter about the glass's. Springs kept the hot anions from pairing. So fast a quench leaves more disorder than a real glass has, and the composition may really crystallise or unmix. VASP then calculated the cells in r²SCAN+rVV10 at one k-point, without spin. A cell counts as relaxed if no force is over 0.15 eV/Å. A learned potential proposes how the ions follow a strain or a field, and directions in which it slides are pinned. That can leave one cell's modulus a fifth too high. The moduli are Voigt's averages, an upper bound. Neighbours are counted within 1.32 times the cation's usual distance to its three nearest anions, and their means are over the cations. The mean bond length averages each kind of bond's median. The formation energy is from the elements' crystals and molecules, whose runs had their own cutoff and k-meshes, with no correction. The electrons' responses are plain r²SCAN's. The spectrum is of independent electrons on a finer mesh, with the empty bands raised by HSE06's shift. Tauc's line is fitted where α is 30,000 to 200,000 per cm, and no gap is given where it ends well below the cells' lowest transitions. The index is at 633 nm, from ε∞ in a finite field, with that spectrum's dispersion.", "check_against_measurements": {"summary": "Against measurements on dense films and bulk glasses of oxides and oxynitrides, this method's mean error, and its root-mean-square error in a change, were: density 1% low and 5% (45 cases); Young's modulus 18% low and 21% (29 cases); index 1% high and 3% (34 cases); dielectric constant κ 3% low and 37% (76 cases); Tauc gap 13% low and 23% (31 cases, and 1 with no value). Over amorphous materials of all sorts, they were 1% high and 2% for 50 bond lengths, and 1% high and 13% for 53 coordination numbers. No formation energy or thermal conductivity was compared.", "properties": {"density": {"bar": "met", "least_change_taken_as_resolved": "12%"}, "Young's modulus": {"bar": "missed, with an error in a change of 21% (23% among films), against a bar of 11% and 64% for predicting no change", "least_change_taken_as_resolved": "26%"}, "refractive index": {"bar": "missed, with an error in a change of 4.1% among films, against a bar of 3.5% and 19% for predicting no change", "least_change_taken_as_resolved": "7%"}, "dielectric constant κ": {"bar": "missed, with an error in a change of 37% (45% among films), against a bar of 15% and 90% for predicting no change", "least_change_taken_as_resolved": "57%"}, "Tauc gap": {"bar": "missed, with an error in a change of 23%, against a bar of 9% and 39% for predicting no change", "least_change_taken_as_resolved": "26%"}, "mean bond length": {"bar": "missed, with an error in a change of 2.7% among films, against a bar of 2% and 22% for predicting no change", "least_change_taken_as_resolved": "4%"}, "mean coordination number": {"bar": "missed, with an error in a change of 13% (15% among films), against a bar of 10% and 69% for predicting no change", "least_change_taken_as_resolved": "17%"}}}, "atoms_in_the_cell": {"Hf": 22, "La": 5, "O": 69, "Ta": 7}, "density_g_per_cm3": 8.474, "youngs_modulus_gpa": 133.182, "mean_coordination": 6.353, "mean_bond_length_angstrom": 2.143, "formation_energy_ev_per_atom": -3.604, "static_dielectric_constant": 17.64, "refractive_index": 2.074, "tauc_gap_ev": 5.195, "bulk_modulus_gpa": 112.984, "shear_modulus_gpa": 51.085, "electronic_dielectric_constant": 4.168, "hse06_gap_between_levels_at_gamma_ev": 4.728, "failures": [], "structure_from_the_learned_potential": {"cubic_cell_side_angstrom": 11.134, "positions_angstrom": {"Hf": [[10.295, 6.915, 0.244], [3.15, 3.439, 11.058], [1.396, 3.403, 7.386], [0.335, 7.168, 8.205], [0.627, 10.962, 7.6], [9.629, 9.661, 2.381], [8.978, 4.822, 8.4], [8.955, 4.315, 4.469], [4.055, 7.909, 3.121], [0.799, 0.616, 0.211], [4.0, 1.188, 8.224], [8.383, 4.542, 1.05], [5.237, 9.786, 5.887], [10.099, 7.429, 4.814], [6.422, 9.772, 9.081], [9.345, 2.055, 7.384], [9.574, 9.861, 9.667], [9.225, 1.585, 2.712], [8.396, 10.595, 5.744], [7.042, 7.021, 3.81], [3.676, 0.991, 2.145], [7.684, 7.541, 7.182]], "La": [[5.187, 4.407, 7.659], [1.116, 4.808, 2.7], [5.275, 4.035, 2.651], [5.679, 6.522, 11.011], [6.896, 2.036, 10.415]], "O": [[7.223, 5.662, 7.949], [8.809, 7.959, 3.164], [2.669, 6.525, 4.077], [10.449, 5.614, 4.003], [4.243, 5.901, 9.231], [7.852, 2.945, 8.404], [2.311, 0.305, 8.51], [2.239, 7.76, 7.559], [9.335, 11.066, 4.019], [4.538, 2.792, 9.594], [6.12, 8.479, 2.658], [3.159, 3.023, 2.112], [10.598, 3.422, 8.523], [3.759, 7.396, 1.22], [8.263, 6.261, 5.273], [2.695, 1.349, 0.34], [5.805, 3.502, 5.522], [10.588, 0.245, 1.717], [1.792, 4.393, 5.47], [1.327, 5.416, 7.695], [6.572, 4.297, 0.332], [10.503, 5.812, 9.632], [4.342, 10.135, 2.363], [0.297, 1.757, 6.84], [5.502, 0.387, 9.255], [5.944, 7.762, 8.639], [4.25, 4.843, 0.742], [6.584, 10.803, 4.686], [3.352, 8.284, 10.07], [6.074, 9.196, 11.083], [10.417, 5.015, 1.085], [5.237, 6.213, 3.395], [0.622, 7.255, 5.888], [9.809, 8.99, 0.393], [4.961, 0.764, 6.39], [3.551, 9.215, 4.781], [7.893, 10.644, 1.927], [2.062, 0.332, 3.27], [4.98, 1.706, 3.585], [7.736, 2.465, 3.945], [9.608, 0.008, 7.351], [6.225, 7.95, 5.491], [9.078, 3.955, 10.343], [1.266, 10.296, 5.865], [10.249, 3.123, 3.381], [7.677, 5.099, 2.988], [9.286, 3.856, 6.384], [7.977, 11.003, 9.826], [5.518, 0.813, 1.07], [3.299, 2.854, 7.264], [11.095, 9.052, 3.777], [6.985, 9.802, 7.104], [0.827, 7.646, 10.231], [11.107, 2.471, 0.476], [7.795, 1.385, 6.241], [9.004, 8.689, 5.945], [1.572, 4.697, 0.283], [8.315, 8.52, 8.917], [1.68, 3.198, 9.49], [10.938, 0.308, 9.668], [4.46, 9.489, 7.72], [2.231, 8.723, 2.611], [1.626, 9.941, 0.458], [0.702, 7.125, 1.54], [8.243, 2.436, 1.269], [9.615, 6.605, 7.449], [10.996, 9.165, 8.289], [4.033, 6.256, 6.646], [8.283, 6.493, 0.405]], "Ta": [[6.193, 1.753, 5.069], [2.073, 8.157, 0.557], [0.036, 3.915, 10.459], [3.915, 7.643, 8.43], [6.094, 10.152, 1.541], [2.264, 6.173, 5.91], [1.749, 9.854, 4.106]]}}, "structure_relaxed_by_dft": {"cubic_cell_side_angstrom": 11.107, "positions_angstrom": {"Hf": [[10.267, 6.902, 0.248], [3.138, 3.452, 11.035], [1.378, 3.387, 7.34], [0.33, 7.15, 8.183], [0.628, 10.935, 7.588], [9.616, 9.635, 2.365], [8.953, 4.805, 8.369], [8.928, 4.291, 4.468], [4.044, 7.887, 3.115], [0.807, 0.641, 0.186], [3.971, 1.189, 8.228], [8.371, 4.521, 1.045], [5.224, 9.771, 5.882], [10.075, 7.403, 4.779], [6.42, 9.756, 9.07], [9.305, 2.029, 7.396], [9.554, 9.853, 9.635], [9.214, 1.561, 2.705], [8.38, 10.558, 5.733], [7.026, 6.997, 3.794], [3.648, 0.997, 2.148], [7.66, 7.522, 7.16]], "La": [[5.198, 4.368, 7.664], [1.116, 4.726, 2.703], [5.299, 4.01, 2.634], [5.684, 6.528, 10.999], [6.868, 2.033, 10.402]], "O": [[7.195, 5.65, 7.935], [8.789, 7.928, 3.133], [2.66, 6.506, 4.068], [10.423, 5.585, 3.992], [4.263, 5.866, 9.219], [7.793, 2.946, 8.384], [2.291, 0.298, 8.538], [2.232, 7.719, 7.517], [9.323, 11.025, 4.01], [4.529, 2.789, 9.57], [6.108, 8.453, 2.639], [3.113, 3.033, 2.111], [10.573, 3.409, 8.499], [3.759, 7.388, 1.211], [8.24, 6.231, 5.257], [2.704, 1.358, 0.333], [5.814, 3.496, 5.523], [10.573, 0.24, 1.695], [1.748, 4.378, 5.453], [1.319, 5.394, 7.681], [6.561, 4.288, 0.309], [10.47, 5.796, 9.605], [4.332, 10.13, 2.385], [0.27, 1.736, 6.821], [5.476, 0.379, 9.231], [5.943, 7.75, 8.625], [4.255, 4.833, 0.766], [6.565, 10.78, 4.657], [3.33, 8.242, 10.031], [6.056, 9.196, 11.058], [10.39, 5.002, 1.076], [5.23, 6.188, 3.363], [0.612, 7.244, 5.872], [9.772, 8.97, 0.382], [4.959, 0.769, 6.392], [3.551, 9.192, 4.768], [7.884, 10.644, 1.927], [2.032, 0.349, 3.259], [4.945, 1.718, 3.584], [7.714, 2.452, 3.925], [9.575, 11.085, 7.347], [6.216, 7.94, 5.473], [9.068, 3.919, 10.316], [1.294, 10.276, 5.862], [10.236, 3.1, 3.391], [7.659, 5.078, 2.977], [9.262, 3.836, 6.381], [7.959, 11.002, 9.791], [5.494, 0.834, 1.077], [3.279, 2.836, 7.238], [11.07, 9.027, 3.767], [6.965, 9.781, 7.082], [0.812, 7.626, 10.204], [0.021, 2.496, 0.521], [7.789, 1.378, 6.218], [8.977, 8.655, 5.912], [1.584, 4.74, 0.255], [8.307, 8.508, 8.885], [1.676, 3.191, 9.46], [10.883, 0.352, 9.63], [4.437, 9.448, 7.697], [2.232, 8.715, 2.593], [1.612, 9.931, 0.434], [0.684, 7.129, 1.549], [8.227, 2.433, 1.271], [9.588, 6.584, 7.424], [10.981, 9.144, 8.274], [4.032, 6.236, 6.641], [8.253, 6.474, 0.404]], "Ta": [[6.178, 1.736, 5.057], [2.064, 8.142, 0.553], [0.041, 3.917, 10.423], [3.919, 7.601, 8.392], [6.082, 10.143, 1.554], [2.251, 6.165, 5.908], [1.747, 9.83, 4.096]]}}, "run_times": ["melt and quench on the learned potential PET-MAD-S 1.6 (with VASP's single points, to correct its pressure), 6 runs (98 to 104 atoms): 7,939 to 8,351 s each on 4 vCPUs (AMD EPYC).", "r²SCAN+rVV10 relaxation in VASP, 6 runs (98 to 104 atoms): 588 to 3,905 s each on 16 vCPUs (AMD EPYC).", "r²SCAN response to a field in VASP, 4 runs (101 to 104 atoms): 2,505 to 4,521 s each on 16 vCPUs (AMD EPYC).", "r²SCAN+rVV10 force constants in VASP, 4 runs (101 to 104 atoms): 1,233 to 3,541 s each on 16 vCPUs (AMD EPYC).", "r²SCAN+rVV10 elastic constants in VASP, 6 runs (98 to 104 atoms): 1,085 to 4,345 s each on 16 vCPUs (AMD EPYC, Intel Xeon).", "HSE06 levels in VASP, 4 runs (101 to 104 atoms): 468 to 627 s each on 16 vCPUs (AMD EPYC).", "r²SCAN optical spectrum in VASP, 4 runs (101 to 104 atoms): 1,220 to 2,532 s each on 16 vCPUs (AMD EPYC)."]}